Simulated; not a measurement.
{"formula": "Pd6Sn2Sb", "space_group": "P-62m", "property": "Mössbauer parameters", "of": {"nucleus": "119Sn"}, "method": {"name": "r²SCAN", "program": "dft", "known_error": "In our tests its isomer shifts missed 27 measured ones by 0.12 mm/s on average, and its splittings were typically a quarter off, and too large for tin(II)."}, "notes": ["The parameters are for atoms at rest. Velocities are for the γ ray of 23.87 keV. The splitting has the sign of eQVzz, for the excited level's tabulated quadrupole moment Q of −132 mb (Stone, IAEA, INDC(NDS)-0833, 2021).", "The isomer shift is against CaSnO₃ or SnO₂, from the density at the nucleus by a straight line that is fitted to the measured shifts of 27 sites. How well it ranks similar crystals hasn't been tested.", "Spin–orbit coupling is left out, which can move the gradients at and beside Sn and Sb. In our tests it moved some heavy elements' by next to nothing, and Bi's in Bi₂Se₃ by over half."], "structure": {"cell": {"a": 7.359, "c": 3.292}, "sites": [["Pd", "3f", 0.2886, 0, 0], ["Pd", "3g", 0.6241, 0, 0.5], ["Sn", "2c", "1/3", "2/3", 0], ["Sb", "1b", 0, 0, 0.5]], "relaxed_in": "r²SCAN", "starting_structure": "a calculated one from the Alexandria database"}, "values": {"sites": {"Sn": {"isomer_shift_mm_per_s": 1.69, "quadrupole_splitting_mm_per_s": -1.33, "Vzz_1e21_V_per_m2": 16.0, "asymmetry": 0, "Vzz_axis": "along c"}}}, "ground_state": {"method": "r²SCAN", "program": "dft", "energy_above_hull_meV_per_atom": 0, "magnetic_order": "none"}, "notes_on_the_results": {"notes": ["By Löwdin's projections, Sn's valence shell holds 1.38 s and 2.70 p electrons, of which the p orbital along the axis of Vzz holds 0.79 electrons, and the two across it 0.96 each on average. These counts move charge from anions to cations, so they compare only between sites with like neighbours, and to about 0.03 electron. In our tests an imbalance of under 0.2 electron followed the gradient poorly. In a few test crystals an s electron was worth about +3.6 mm/s of shift, and a p electron −0.4."]}, "run_times": {"this_property": ["r²SCAN single point with electric field gradients (9 atoms, 3,025 k-points): 21 s on 16 vCPUs (AMD EPYC).", "r²SCAN single point with electric field gradients (9 atoms, 1,539 k-points): 43 s on 4 vCPUs (AMD EPYC).", "r²SCAN single point (9 atoms, 735 k-points): 38 s on 4 vCPUs (AMD EPYC).", "Together these used 11 vCPU-minutes."]}}